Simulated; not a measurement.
{"subject": "A step of wet etching: the Si–O bond of Si(CH₂Cl)(CH₃)₂–OSiH₃, attacked in water by OH⁻, with 3 further water molecules", "context": "The cluster is a free molecule that stands for one site of a silylated oxide or low-k film, with no lattice to hold it. The etchant is met in TMAH, KOH and ammonia baths. Clusters and etchants are crossed systematically, so this needn't be a workable etch, and one step's rate isn't a film's etch rate.", "cluster_smiles": "C[Si:1](C)(CCl)[O:2][SiH3]", "etchant_smiles": "[OH-:3]", "numbered_atoms": "1 is the centre, 2 leaves it, and 3 or an atom like it attacks. Protons on N, O, S and halogens are free to move, so the names are of the starting forms.", "total_charge": -1, "method": {"search": "A learned potential (OrbMol-v2), with a correction for the solvent that we fitted to DFT, searched at random for the complexes, intermediates and saddles, with protons passing directly or by way of the other molecules. It kept only paths on which the named etchant breaks the named bond, though a water may bind the centre too, and which leave the cluster's other bonds whole. So an attack by another of the molecules, on another bond or on a capping group may be faster. Most of that search ran on a quicker network that we taught to copy the potential, which then refined the lowest. All structures are closed shells, so no path by way of radicals, or of the solid's own electrons and holes, was searched.", "structures_and_vibrations": "B3LYP-D4 in PySCF, in a C-PCM continuum of water with SMD's radii (but at least 2 Å for metals), then converged the lowest candidates, followed each saddle downhill to both its ends by relaxations in short steps, and gave the vibrations, by differences of its forces. Its basis is def2-SVP on H to F, and def2-TZVP on heavier atoms without the main groups' f functions, with diffuse functions on N, chalcogens and halogens. Every structure, vibration and energy here is from DFT or beyond. ", "energies": "Final energies are single points by PySCF, in the def2-TZVPD basis with density fitting, in SMD's continuum of water at 25 °C, with SMD18's radii for Br and I and at least 2 Å for each metal. Elements past Kr have def2's scalar-relativistic core potentials, and there is no other relativity, no spin–orbit coupling and no counterpoise correction. The second continuum is C-PCM, with 1.2 times the van der Waals radii (1.32 Å for H, and at least 2.4 Å for metals) and no surface tensions. The values in a vacuum are on the same structures. There most ions with two or more negative charges don't bind their last electrons, which only the basis holds in. CCSD(T) is a composite estimate of its basis limit in a vacuum, with ωB97M-V's solvation energy added: Hartree–Fock in quadruple zeta, MP2's correlation extrapolated from triple and quadruple zeta (both by PySCF), and Psi4's DLPNO-CCSD(T) less its local MP2 in triple zeta, with its normal cut-offs, but for a tight one on pairs and looser ones on triples. The bases are jun-cc-pV(n+d)Z for H, B to F and Al to Cl, cc-pwCVnZ for the d block, and aug-cc-pwCVnZ less its highest diffuse shell for the heavier p block, with core potentials from Cu on. The d block's outer cores and the heavier p block's d shells are correlated, and other cores are frozen. On 14 small reactions of ours, the local approximation was 0.014 eV (0.6% of their mean size) from canonical CCSD(T) on average, and at most 0.04 eV (3%), and bound every complex a little too weakly.", "charges_and_bond_orders": "Charges, Wiberg's bond orders (both in intrinsic atomic orbitals) and frontier levels are ωB97M-V's in SMD. Atoms are numbered by their lines in that point's own structure, and angles are in degrees.", "free_energies": "A free energy adds to each method's energy the zero-point and thermal terms of a rigid rotor and harmonic oscillator, with Grimme's free-rotor entropy for soft modes, at 1 mol/L. Each state is the lowest arrangement that was found for it, with no symmetry number or entropy of conformers, so values are for one bond. Changes of conformer and of hydrogen bonds, the moves of protons away from an intermediate's centre or within the reactants' and products' complexes, and a metal's uptake of water are all taken to be fast.", "barriers_and_rates": "The barrier is the largest rise in free energy along the path, from the separate reactants, their complex, or any intermediate that is reached before that rise's top. B3LYP-D4, with estimated thermal terms, judges which minima off the path are so reached. But where such a minimum seemed deep enough to raise the barrier, and its way in lay within about 30 kJ/mol of that top, ωB97M-V at 25 °C settles it for all methods. Every method's barrier is along the path that is lowest by ωB97M-V, which needn't be its own lowest. Rates are Eyring's, with no tunnelling or recrossing. The continuum is that of pure water at 25 °C at every temperature, which is a rough stand-in for a hot or concentrated bath, and its own entropy is counted in the energy. Bringing molecules together costs a gas's entropy here, so a barrier from the separate reactants probably grows too fast with temperature, by roughly 15 kJ/mol in 100 K, and these rates give no reliable activation energy."}, "known_errors": "These calculations missed their check against measurements, in every method. On 31 measured rates of molecules in water, ωB97M-V's barriers are 13 kJ/mol (17%) off on average, which is over a hundredfold in rate. It orders 49 of 53 clearly different pairs of molecules' rates rightly, but its differences are about as far off as the measured ones are large. Against 19 etch rates of Si, Ge and their compounds, each taken as one site's barrier, it's 27 kJ/mol (30%) off, and orders only 16 of 21 clear pairs rightly, so it doesn't predict selectivities. Its 22 activation energies are 30 kJ/mol (51%) too low on average. No molecule tested an oxidation, fluoride's attack on Si, or any bond of Si or Ge but Si–O, and nothing tested HfO₂, ZrO₂, a low-k film or any III–V compound but AlN. For Si–O bonds, ωB97M-V's barriers are 13 kJ/mol (19%) too high on average for four methylsiloxanes with H₃O⁺ and OH⁻, but 30 (30%) too low against six etch rates of silica. Water's own path also runs in such a bath, so a barrier above water's doesn't mean that this etchant slows the step. In our own tests, three new searches in place of the one, with an earlier and less thorough way of following them up, moved 102 barriers by 4 kJ/mol (6%) on average, 13 of them by over 10, and by at most 26. Converging and vibrating the structures again in a triple-zeta basis on every atom moved 21 smaller cases' barriers by 1.2 kJ/mol (1.4%) on average, and by at most 4. The forces leave out the grid's response. Adding it, on a finer grid, moved 34 structures' free energies by 0.3 kJ/mol on average (0.4% of a typical barrier), and by at most 3.", "separate_reactants": {"about": "The zero of every level is the cluster alone at 1 mol/L, and the etchant together with its waters at 1 mol/L, each in the continuum.", "cluster": {"centre": "Si2", "centre's_charge": 1.59, "centre's_neighbours": [{"atoms": "Si2–O6", "group": "O(Si), which leaves", "length_ang": 1.657, "bond_order": 0.73, "charge": -1.0, "hydrogen_bonds_accepted": 0}, {"atoms": "Si2–C1", "group": "CH₃", "length_ang": 1.857, "bond_order": 0.84, "charge": -0.91, "angle_from_the_leaving_atom": 108}, {"atoms": "Si2–C3", "group": "CH₃", "length_ang": 1.858, "bond_order": 0.84, "charge": -0.92, "angle_from_the_leaving_atom": 110}, {"atoms": "Si2–C4", "group": "CH₂(Cl)", "length_ang": 1.888, "bond_order": 0.77, "charge": -0.68, "angle_from_the_leaving_atom": 107}], "highest_filled_eV": -9.965, "lowest_empty_eV": 0.876}, "etchant_with_its_waters": {"molecules": "OH⁻ + 3 H₂O", "highest_filled_eV": -9.85}}, "mechanism": "associative: the centre takes a new group, and the bond breaks afterwards", "lowest_path_found": [{"point": "the reactants' complex", "molecules": "Si₂C₃H₁₁OCl + OH⁻ + 3 H₂O", "free_energy_at_25_C_kJ_per_mol": {"ωB97M-V": 30.8, "PBE0-D3(BJ)": 30.7, "r²SCAN-D4": 29.2, "LC-ωPBE-D3(BJ)": 32.7, "ωB97M-V in C-PCM": 40.2}, "energy_without_thermal_terms_by_ωB97M-V_kJ_per_mol": -28.6, "centre": "Si2", "centre's_charge": 1.57, "centre's_neighbours": [{"atoms": "Si2–O6", "group": "O(Si), which leaves", "length_ang": 1.668, "bond_order": 0.71, "charge": -0.99, "hydrogen_bonds_accepted": 1}, {"atoms": "Si2–C1", "group": "CH₃", "length_ang": 1.856, "bond_order": 0.85, "charge": -0.91, "angle_from_the_leaving_atom": 109}, {"atoms": "Si2–C3", "group": "CH₃", "length_ang": 1.855, "bond_order": 0.85, "charge": -0.9, "angle_from_the_leaving_atom": 108}, {"atoms": "Si2–C4", "group": "CH₂(Cl)", "length_ang": 1.886, "bond_order": 0.78, "charge": -0.67, "angle_from_the_leaving_atom": 107}]}, {"point": "saddle 1", "what": "Between the two ends of its descents, Si2–O8 forms.", "unstable_mode_per_cm": "94i", "that_mode_mostly_changes": ["Si2–O8"], "free_energy_at_25_C_kJ_per_mol": {"ωB97M-V": 63.7, "PBE0-D3(BJ)": 70.9, "r²SCAN-D4": 63.2, "LC-ωPBE-D3(BJ)": 73.5, "ωB97M-V in C-PCM": 60.8}, "energy_without_thermal_terms_by_ωB97M-V_kJ_per_mol": -5.8, "centre": "Si2", "centre's_charge": 1.53, "centre's_neighbours": [{"atoms": "Si2–O6", "group": "O(Si), which leaves", "length_ang": 1.717, "bond_order": 0.62, "charge": -1.02, "hydrogen_bonds_accepted": 0}, {"atoms": "Si2–C1", "group": "CH₃", "length_ang": 1.873, "bond_order": 0.84, "charge": -0.88, "angle_from_the_leaving_atom": 102}, {"atoms": "Si2–C3", "group": "CH₃", "length_ang": 1.872, "bond_order": 0.84, "charge": -0.88, "angle_from_the_leaving_atom": 100}, {"atoms": "Si2–C4", "group": "CH₂(Cl)", "length_ang": 1.901, "bond_order": 0.78, "charge": -0.64, "angle_from_the_leaving_atom": 98}, {"atoms": "Si2–O8", "group": "OH", "length_ang": 2.511, "bond_order": 0.15, "charge": -0.91, "hydrogen_bonds_accepted": 2, "angle_from_the_leaving_atom": 177}]}, {"point": "intermediate 1", "what": "an adduct", "molecules": "Si₂C₃H₁₂O₂Cl⁻ + 3 H₂O", "free_energy_at_25_C_kJ_per_mol": {"ωB97M-V": 50.0, "PBE0-D3(BJ)": 59.9, "r²SCAN-D4": 52.2, "LC-ωPBE-D3(BJ)": 61.8, "ωB97M-V in C-PCM": 47.5}, "energy_without_thermal_terms_by_ωB97M-V_kJ_per_mol": -26.4, "centre": "Si2", "centre's_charge": 1.51, "centre's_neighbours": [{"atoms": "Si2–O6", "group": "O(Si), which leaves", "length_ang": 1.968, "bond_order": 0.37, "charge": -1.02, "hydrogen_bonds_accepted": 1}, {"atoms": "Si2–C1", "group": "CH₃", "length_ang": 1.892, "bond_order": 0.82, "charge": -0.87, "angle_from_the_leaving_atom": 86}, {"atoms": "Si2–C3", "group": "CH₃", "length_ang": 1.887, "bond_order": 0.82, "charge": -0.89, "angle_from_the_leaving_atom": 92}, {"atoms": "Si2–C4", "group": "CH₂(Cl)", "length_ang": 1.931, "bond_order": 0.75, "charge": -0.63, "angle_from_the_leaving_atom": 81}, {"atoms": "Si2–O8", "group": "OH", "length_ang": 1.815, "bond_order": 0.52, "charge": -0.91, "hydrogen_bonds_accepted": 1, "angle_from_the_leaving_atom": 171}]}, {"point": "saddle 2", "what": "Between the two ends of its descents, Si2–O6 breaks.", "unstable_mode_per_cm": "77i", "that_mode_mostly_changes": ["Si2–O6"], "free_energy_at_25_C_kJ_per_mol": {"ωB97M-V": 56.4, "PBE0-D3(BJ)": 65.8, "r²SCAN-D4": 57.6, "LC-ωPBE-D3(BJ)": 69.2, "ωB97M-V in C-PCM": 55.8}, "energy_without_thermal_terms_by_ωB97M-V_kJ_per_mol": -15.8, "centre": "Si2", "centre's_charge": 1.53, "centre's_neighbours": [{"atoms": "Si2–O6", "group": "O(Si), which leaves", "length_ang": 2.511, "bond_order": 0.14, "charge": -1.07, "hydrogen_bonds_accepted": 1}, {"atoms": "Si2–C1", "group": "CH₃", "length_ang": 1.872, "bond_order": 0.84, "charge": -0.89, "angle_from_the_leaving_atom": 86}, {"atoms": "Si2–C3", "group": "CH₃", "length_ang": 1.87, "bond_order": 0.85, "charge": -0.88, "angle_from_the_leaving_atom": 79}, {"atoms": "Si2–C4", "group": "CH₂(Cl)", "length_ang": 1.91, "bond_order": 0.78, "charge": -0.63, "angle_from_the_leaving_atom": 74}, {"atoms": "Si2–O10", "group": "OH", "length_ang": 1.732, "bond_order": 0.64, "charge": -0.89, "hydrogen_bonds_accepted": 1, "angle_from_the_leaving_atom": 170}]}, {"point": "the products' complex", "molecules": "SiC₃H₉OCl + SiH₃O⁻ + 3 H₂O", "free_energy_at_25_C_kJ_per_mol": {"ωB97M-V": 1.4, "PBE0-D3(BJ)": -0.7, "r²SCAN-D4": -5.4, "LC-ωPBE-D3(BJ)": 7.0, "ωB97M-V in C-PCM": -0.9}, "energy_without_thermal_terms_by_ωB97M-V_kJ_per_mol": -64.2, "centre": "Si2", "centre's_charge": 1.58, "centre's_neighbours": [{"atoms": "Si2–O6", "group": "O(Si), which leaves", "length_ang": 3.666, "bond_order": 0, "charge": -1.03, "hydrogen_bonds_accepted": 3}, {"atoms": "Si2–C1", "group": "CH₃", "length_ang": 1.858, "bond_order": 0.85, "charge": -0.91}, {"atoms": "Si2–C3", "group": "CH₃", "length_ang": 1.865, "bond_order": 0.82, "charge": -0.91}, {"atoms": "Si2–C4", "group": "CH₂(Cl)", "length_ang": 1.894, "bond_order": 0.75, "charge": -0.68}, {"atoms": "Si2–O8", "group": "OH", "length_ang": 1.653, "bond_order": 0.78, "charge": -0.91, "hydrogen_bonds_accepted": 1}]}], "barrier": {"at_25_C_kJ_per_mol": {"ωB97M-V": 63.7, "PBE0-D3(BJ)": 70.9, "r²SCAN-D4": 63.2, "LC-ωPBE-D3(BJ)": 73.5, "ωB97M-V in C-PCM": 60.8}, "range_over_the_methods_kJ_per_mol": 12.7, "that_range_as_percent_of_ωB97M-V's_barrier": 20, "by_ωB97M-V_it_runs": "from the separate reactants to saddle 1", "its_parts_by_ωB97M-V_kJ_per_mol": {"energy_in_a_vacuum": -76.2, "the_continuum": 70.3, "zero_point_energy": 11.4, "thermal_enthalpy": -3.1, "minus_T_times_entropy": 61.2}, "the_same_rise_by_the_structures'_B3LYP-D4_kJ_per_mol": 75.6}, "rates": [{"celsius": 25, "barrier_by_ωB97M-V_kJ_per_mol": 63.7, "log10_of_the_rate_per_second_with_1_mol_per_L_of_etchant": {"ωB97M-V": 1.6, "PBE0-D3(BJ)": 0.4, "r²SCAN-D4": 1.7, "LC-ωPBE-D3(BJ)": -0.1, "ωB97M-V in C-PCM": 2.1}, "log10_of_the_dilute_rate_constant_from_the_separate_reactants_by_ωB97M-V_L_per_mol_s": 1.6}, {"celsius": 80, "barrier_by_ωB97M-V_kJ_per_mol": 74.8, "log10_of_the_rate_per_second_with_1_mol_per_L_of_etchant": {"ωB97M-V": 1.8, "PBE0-D3(BJ)": 0.7, "r²SCAN-D4": 1.9, "LC-ωPBE-D3(BJ)": 0.3, "ωB97M-V in C-PCM": 2.2}}], "net_reaction": {"about": "That bond's reaction with the neutral reagent, between separate molecules in the continuum with no explicit water, each at 1 mol/L but for water, which is pure. Against eight measured equilibria, ωB97M-V's net reactions are 28 kJ/mol (109%) too favourable for the four in which HF replaces a borate's OH, and 6 (47%) off on average for the rest.", "smiles": "C[Si](C)(CCl)O[SiH3] + O >> C[Si](C)(O)CCl + O[SiH3]", "free_energy_at_25_C_kJ_per_mol": {"ωB97M-V": 7.6, "PBE0-D3(BJ)": 8.1, "r²SCAN-D4": 6.5, "LC-ωPBE-D3(BJ)": 10.4, "CCSD(T)": 9.5, "ωB97M-V in C-PCM": 7.9}, "energy_without_thermal_terms_by_ωB97M-V_kJ_per_mol": 23.7}, "starts_in_the_search": 10340, "series": ["Si(CH₃)₂R–OSiH₃, in which what changes is the group R on the centre", "Si(CH₂Cl)(CH₃)₂–OSiH₃ with each etchant"], "structures_ang": {"the separate cluster": ["C -0.758 1.042 1.880", "Si -0.180 -0.002 0.457", "C 1.133 -1.222 0.944", "C -1.672 -0.904 -0.266", "Cl -1.213 -1.819 -1.777", "O 0.403 1.002 -0.726", "Si 1.142 1.076 -2.189", "H -1.189 0.407 2.672", "H -1.528 1.763 1.559", "H 0.085 1.605 2.314", "H 1.471 -1.816 0.081", "H 2.007 -0.701 1.368", "H 0.745 -1.917 1.708", "H -2.473 -0.210 -0.557", "H -2.088 -1.643 0.434", "H 0.132 1.167 -3.271", "H 1.990 2.292 -2.217", "H 1.993 -0.119 -2.412"], "the reactants' complex": ["C -1.014 3.090 -0.009", "Si -0.544 1.308 -0.230", "C -1.462 0.492 -1.621", "C 1.309 1.148 -0.541", "Cl 2.261 1.844 0.851", "O -0.870 0.469 1.173", "Si -0.620 0.538 2.801", "O 1.361 -1.683 -2.912", "O -1.445 -2.362 0.601", "O 2.463 -1.999 1.150", "O 0.805 -2.877 -0.661", "H -0.779 3.661 -0.923", "H -0.474 3.552 0.832", "H -2.096 3.183 0.184", "H -1.235 0.999 -2.573", "H -1.186 -0.568 -1.718", "H -2.550 0.552 -1.452", "H 1.627 1.690 -1.443", "H 1.620 0.100 -0.634", "H 0.582 -0.253 3.161", "H -0.443 1.942 3.244", "H -1.806 -0.050 3.468", "H 0.688 -0.995 -3.013", "H -0.589 -2.584 0.107", "H -1.379 -1.405 0.761", "H 1.927 -1.457 1.746", "H 1.809 -2.350 0.452", "H 1.127 -2.151 -2.037", "H 0.912 -3.833 -0.763"], "saddle 1": ["C 0.012 0.792 -2.051", "Si -0.010 1.034 -0.193", "C -1.557 1.701 0.623", "C 0.953 -0.209 0.876", "Cl 2.536 -0.661 0.072", "O 1.041 2.377 0.000", "Si 2.523 2.947 -0.348", "O -1.471 -0.999 -0.395", "O -0.316 -3.864 1.443", "O 0.056 -2.892 -1.170", "O -2.164 -1.801 1.920", "H 0.583 1.591 -2.548", "H 0.467 -0.173 -2.321", "H -1.013 0.796 -2.453", "H -1.441 2.770 0.862", "H -2.436 1.579 -0.029", "H -1.769 1.160 1.560", "H 1.235 0.256 1.831", "H 0.440 -1.153 1.073", "H 2.460 4.431 -0.436", "H 3.036 2.430 -1.645", "H 3.506 2.597 0.712", "H -2.196 -0.775 -0.994", "H -0.956 -3.171 1.726", "H -0.107 -3.605 0.516", "H -0.568 -2.106 -0.915", "H 0.939 -2.498 -1.236", "H -1.925 -1.431 0.979", "H -1.860 -1.124 2.541"], "intermediate 1": ["C 0.908 -1.110 -1.174", "Si 0.463 0.603 -0.505", "C 0.259 2.025 -1.729", "C -0.187 0.993 1.271", "Cl 0.886 1.983 2.397", "O -1.413 0.056 -0.733", "Si -2.767 0.777 -1.246", "O 2.207 0.888 -0.089", "O 0.529 -2.492 2.401", "O -1.788 -2.080 0.834", "O 2.854 -1.111 1.582", "H 0.306 -1.342 -2.065", "H 1.973 -1.192 -1.434", "H 0.685 -1.886 -0.425", "H -0.074 1.646 -2.710", "H -0.507 2.739 -1.382", "H 1.194 2.586 -1.883", "H -1.113 1.575 1.215", "H -0.400 0.071 1.826", "H -3.949 -0.079 -0.938", "H -2.776 1.019 -2.719", "H -3.009 2.101 -0.597", "H 2.651 -0.342 0.974", "H 1.289 -1.974 2.054", "H -0.227 -2.302 1.803", "H -1.660 -1.300 0.222", "H -1.903 -2.841 0.246", "H 3.222 -0.706 2.380", "H 2.346 1.698 0.424"], "saddle 2": ["C -2.282 -0.590 -1.256", "Si -0.964 0.385 -0.352", "C -1.006 0.328 1.516", "C 0.704 0.402 -1.283", "Cl 0.881 1.782 -2.492", "O 0.111 -1.840 0.093", "Si 0.084 -3.136 -0.847", "O 2.593 1.648 1.637", "O 2.134 -1.123 1.535", "O -1.448 2.039 -0.518", "O 0.468 3.406 0.920", "H -1.907 -0.958 -2.226", "H -2.603 -1.464 -0.670", "H -3.166 0.037 -1.453", "H -0.001 0.468 1.942", "H -1.390 -0.636 1.874", "H -1.652 1.133 1.902", "H 0.838 -0.503 -1.882", "H 1.557 0.504 -0.604", "H -1.190 -3.923 -0.756", "H 1.179 -4.111 -0.528", "H 0.245 -2.826 -2.308", "H 2.349 0.697 1.566", "H 2.919 -1.526 1.139", "H 1.354 -1.425 0.950", "H -0.264 2.981 0.409", "H -1.400 2.395 -1.419", "H 0.054 3.696 1.746", "H 1.800 2.159 1.366"], "the products' complex": ["C -0.870 -1.704 -2.776", "Si -0.696 -1.274 -0.977", "C -2.184 -1.784 0.026", "C 0.776 -2.200 -0.226", "Cl 2.361 -1.749 -1.017", "O 0.112 1.401 1.396", "Si -0.956 1.423 2.605", "O -0.435 0.356 -0.878", "O 2.539 0.339 1.707", "O 1.406 2.050 -2.079", "O 1.302 3.510 0.342", "H -1.738 -1.185 -3.216", "H 0.027 -1.413 -3.345", "H -1.020 -2.788 -2.902", "H -3.092 -1.281 -0.346", "H -2.057 -1.517 1.088", "H -2.346 -2.873 -0.036", "H 0.897 -1.978 0.843", "H 0.674 -3.289 -0.343", "H -2.365 1.270 2.125", "H -0.912 2.699 3.385", "H -0.730 0.322 3.592", "H 0.844 2.739 0.796", "H 1.622 0.722 1.601", "H 2.694 -0.148 0.882", "H 1.467 2.640 -1.295", "H 0.767 1.365 -1.778", "H 2.161 3.586 0.784", "H -0.249 0.759 0.043"]}, "run_times": ["search by a learned potential (OrbMol-v2) plus a model of solvation (29 atoms): 986 s on 32 vCPUs (AMD EPYC).", "convergence of saddles, with the descents to their ends, by B3LYP-D4 in C-PCM water, in PySCF, 2 runs (29 atoms): 691 to 737 s each on 8 vCPUs (AMD EPYC).", "relaxation of the lowest candidates by B3LYP-D4 in C-PCM water, in PySCF, 3 runs (29 atoms): 472 to 550 s each on 8 vCPUs (AMD EPYC, Intel Xeon).", "vibrations by B3LYP-D4 in C-PCM water, in PySCF, 6 runs (18 to 29 atoms): 253 to 1,474 s each on 16 vCPUs (AMD EPYC, Intel Xeon).", "search by a learned potential (OrbMol-v2) plus a model of solvation, 3 runs (11 to 18 atoms): 102 to 298 s each on 16 vCPUs (AMD EPYC, Intel Xeon).", "relaxation of the lowest candidates by B3LYP-D4 in C-PCM water, in PySCF, 5 runs (3 to 18 atoms): 17 to 383 s each on 4 vCPUs (AMD EPYC, Intel Xeon).", "vibrations by B3LYP-D4 in C-PCM water, in PySCF, 4 runs (3 to 15 atoms): 7 to 501 s each on 4 vCPUs (AMD EPYC, Intel Xeon).", "search by a learned potential (OrbMol-v2) plus a model of solvation, 2 runs (3 to 6 atoms): 10 to 18 s each on 4 vCPUs (AMD EPYC).", "def2-TZVPD single points in PySCF, in four functionals in SMD water, and in ωB97M-V also in C-PCM and a vacuum, 10 runs (3 to 29 atoms): 18 to 1,343 s each on 4 vCPUs (AMD EPYC, Intel Xeon)."]}